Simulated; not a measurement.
{"property": "core-level binding energies and their shifts (XPS)", "surface": "bare TiN(100)", "species": "SiH3 (silyl radical), adsorbed whole. Its Si is bonded to 2 Ti of the surface; 1 of its H is bonded to 1 Ti of the surface.", "structure_from": "r²SCAN+rVV10 in our DFT code relaxed it, after a search with a learned potential. It's the lowest structure found in which the adsorbate stays whole, and its reactions, which may lead lower, weren't searched for. In that functional it lies at -2.15 eV from the clean slab and the free adsorbate.", "series": ["Core levels after adsorption of SiHx on bare TiN(100), changing the number of H", "Core levels after adsorption of SiH3 on the metals, nitrides and oxides that meet in selective deposition, changing the surface"], "slab": "The slab was cut from the bulk crystal, with 4 atomic layers. The lowest 2 are held at the bulk's places. Here its cell has 52 Ti, 52 N, Si and 3 H in all, on 1.16 nm², which makes 0.86 of the added species per nm².", "definition": "A binding energy is the energy that takes one electron out of that atom's core shell, with the other electrons relaxed and the nuclei held, as in the main line of an X-ray photoelectron spectrum (XPS). It counts from the Fermi level. For a shift from a gas, the clean face's work function is added. A shift is this line less the other, so that a positive one is a higher binding energy. Its initial-state part is the change in the depth of the shell's Kohn–Sham level without a hole, and its final-state part is the rest, which is negative where the hole is better screened. Satellites, multiplets and vibrations are left out.", "method": "Plane-wave PAW DFT in VASP 6.6.1, in r²SCAN, RPBE and PBEsol, all on that one structure, with a cutoff of 450 eV, real-space projectors, Gaussian smearing of 0.15 eV, a Γ-centred 3×3 mesh, and the Coulomb kernel cut off across the vacuum. The PAW files are Ti_sv, N_GW, Si_GW and H. Each energy is the difference of two self-consistent total energies, with and without the hole (ΔSCF). The hole is spherical and has no spin, and the rest of the core is frozen. The runs have no spin. The electron goes to the Fermi level. Our own classical correction, for a charge and its mirror image with the calculated dipole, takes out the repulsion of the hole's periodic images. Charges are Bader's, from critic2, and count the hole's own. They're only a rough guide to a shift, since a hole makes its atom's basin swell, and the border between two atoms of one element moves easily. So a species' gain of Bader electrons overstates what the hole draws from the slab, most of all where its atom is bonded to the surface. A bond here is a distance within about 0.4 Å of the sum of two covalent radii.", "scale": "The calculation gives only differences, so each functional is made to match one measured line of each element, which no shift depends on: Si 2p3/2 at 107.1 eV in SiH4 gas (our estimate from the 107.3 eV that Ozaki et al., 2016 give for Si 2p, which we take for the doublet's centre); Ti 2p3/2 at 453.8 eV from the Fermi level in titanium (as given by the X-Ray Data Booklet); N 1s at 405.52 eV in NH3 gas (as given by Jana and Herbert, 2023).", "known_errors": "Our lab check was on faces of metals, clean and with atoms or small molecules. r²SCAN missed 19 measured shifts of the substrate's own top atoms by 0.07 eV on average, or 20% of their mean size (RPBE by 0.06 eV and PBEsol by 0.06 eV), and by 0.1 at most, and had the right sign in 15 of the 15 of 0.2 eV or more. It missed 34 binding energies by 0.20 eV on average, or 0.05% (RPBE by 0.26 eV and PBEsol by 0.27 eV), and by 0.7 at most. In a change of those from one species or surface to another it missed by 0.29 eV, or 23% of the changes' mean size. That met our own marks. It had no case like this one, with such a species on this sort of substrate, so these values' errors may be larger. The scale of Ti is set in a metallic crystal, and carries over to other materials less well. On such scales r²SCAN's binding energies of gases were off from measurements by -0.1 to +0.1 eV for Sn, -1.2 to -0.3 eV for Ti, -1.1 to -0.3 eV for Cr, +0.3 to +0.4 eV for Fe and +0.2 to +0.9 eV for Co (at most 0.3%), and no other element was tested. A distance between such a line and another element's has that error too, and shifts between like compounds should be surer. On the molecules by which we chose the PAW files, r²SCAN's shifts differed on average from those of all-electron PySCF, whose whole core relaxes, by 0.18 eV for Si (7%; 6 molecules; 0.11 eV in the final-state part alone), 0.09 eV for Ti (3%; 3 molecules; 0.10 eV in the final-state part alone) and 0.04 eV for N (1%; 8 molecules; 0.02 eV in the final-state part alone). In tests on Al, Cu or Ru, a line moved by 0.02 eV on average and 0.07 at most with the holes twice as far apart, at the same coverage (6 holes, in PBEsol); by 0.01 eV on average and 0.02 at most with a finer k-mesh (6 holes, in PBEsol); by 0.04 eV on average and 0.14 at most with a cutoff of 600 eV and exact projectors (6 holes, in r²SCAN). At the top of a tall species the holes' distance moved one by 0.11 eV. No thicker slab of a metal was tested. No shift of a surface species from a free molecule was checked against measurements, and such a one also has the error of the face's vacuum level. The lines are for this coverage, and include the field of the species in the other cells. In three PBEsol tests outside metals, a quarter of the coverage moved a line by 0.14 to 0.37 eV, or 14 to 27% of the species' change to the vacuum level. A line also depends on its structure: bonds 0.02 Å shorter moved one molecule's Hf 4f by 0.22 eV.", "substrate": {"about": "Its own lines are of a hole in a supercell of 128 atoms of the bulk crystal, at the slab's calculated lattice. The scales' crystals have lattices of their own, so even a pure metal's line can differ a little from the one that sets its scale.", "binding_energy_eV": {"Ti 2p3/2": {"r²SCAN": 454.73, "RPBE": 454.75, "PBEsol": 454.76}, "N 1s": {"r²SCAN": 397.22, "RPBE": 397.22, "PBEsol": 397.43}}, "clean_face's_work_function_eV": {"r²SCAN": 2.71, "RPBE": 2.63, "PBEsol": 2.91}, "work_function_with_the_species_in_r²SCAN_eV": 3.48}, "lines": [{"line": "Si 2p3/2", "atom": "Si1", "which_is": "Si in SiH3, bonded to 3 H, and to 2 Ti of the surface", "atoms_like_it_with_itself": 1, "bond_lengths_ang": {"H": [1.51, 1.51, 1.57], "surface Ti": [2.64, 3.03]}, "height_over_the_clean_face's_outermost_heavy_atom_ang": 2.4, "binding_energy_eV": {"r²SCAN": 99.81, "RPBE": 99.81, "PBEsol": 99.8}, "shifts": [{"from": "free SiH4's Si bonded to 4 H", "eV": {"r²SCAN": -4.59, "RPBE": -4.66, "PBEsol": -4.4}, "initial-state_part_in_r²SCAN_eV": -1.47, "final-state_part_in_r²SCAN_eV": -3.12}], "in_r²SCAN": {"bader_charge_without_and_with_the_hole_e": [1.48, 0.89], "species'_gain_of_bader_electrons_with_the_hole": 0.62, "correction_for_the_hole's_images_already_included_eV": -0.05}}, {"line": "Ti 2p3/2", "atom": "Ti2", "which_is": "surface Ti bonded to H and 5 N, and to Si of the species", "atoms_like_it_with_itself": 1, "bond_lengths_ang": {"H": [2.06], "N": [2.07, 2.12, 2.13, 2.13, 2.13], "species Si": [3.03]}, "height_over_the_clean_face's_outermost_heavy_atom_ang": -0.1, "binding_energy_eV": {"r²SCAN": 454.87, "RPBE": 454.87, "PBEsol": 454.86}, "shifts": [{"from": "the substrate's own line", "eV": {"r²SCAN": 0.14, "RPBE": 0.11, "PBEsol": 0.1}, "initial-state_part_in_r²SCAN_eV": 0.24, "final-state_part_in_r²SCAN_eV": -0.1}], "in_r²SCAN": {"bader_charge_without_and_with_the_hole_e": [1.83, 1.46], "correction_for_the_hole's_images_already_included_eV": 0.0}}, {"line": "Ti 2p3/2", "atom": "Ti3", "which_is": "surface Ti bonded to 5 N, and to Si of the species", "atoms_like_it_with_itself": 1, "bond_lengths_ang": {"N": [2.12, 2.12, 2.13, 2.15, 2.15], "species Si": [2.64]}, "height_over_the_clean_face's_outermost_heavy_atom_ang": 0.0, "binding_energy_eV": {"r²SCAN": 454.86, "RPBE": 454.82, "PBEsol": 454.8}, "shifts": [{"from": "the substrate's own line", "eV": {"r²SCAN": 0.13, "RPBE": 0.07, "PBEsol": 0.04}, "initial-state_part_in_r²SCAN_eV": 0.13, "final-state_part_in_r²SCAN_eV": 0.0}], "in_r²SCAN": {"bader_charge_without_and_with_the_hole_e": [1.79, 1.41], "correction_for_the_hole's_images_already_included_eV": 0.0}}], "agreement_of_the_functionals": {"shifts_whose_sign_they_agree_on": 2, "shifts_whose_sign_they_disagree_on": 0, "other_shifts_within_0.1_eV_of_zero_in_one_or_more": 1, "their_mean_span": "0.13 eV, or 8% of the shifts' mean size"}, "clean_face's_top_atoms'_binding_energies_in_r²SCAN_eV": ["Ti bonded to 5 N, 0.2 Å deep: 454.80", "Ti bonded to 6 N, 2.2 Å deep: 454.55"], "structure": {"about": "In Å, with z along the outward normal. The atoms with lines are numbered, and the rest of the species and the slab's nearest atoms follow.", "cell_ang": [[10.77, 0.0, 0.0], [0.0, 10.77, 0.0], [0.0, 0.0, 20.0]], "atoms": ["Si1 0.00 0.00 0.00", "Ti2 1.51 -1.00 -2.43", "Ti3 -0.97 0.66 -2.37", "H 1.26 -0.84 -0.40", "H 0.71 0.95 0.93", "H -0.61 -1.03 0.91", "N 1.52 -1.00 -4.50", "N -3.04 0.24 -2.37", "N -1.38 2.73 -2.37", "N -0.57 -1.45 -2.43", "N -0.96 0.65 -4.50", "N 1.93 -3.08 -2.37", "N 1.13 1.10 -2.43", "N 3.60 -0.58 -2.37", "Ti -0.55 -1.39 -4.52", "Ti 1.08 1.05 -4.52", "Ti 1.93 -3.06 -4.51", "Ti 3.57 -0.59 -4.52", "Ti -3.45 2.31 -2.51", "Ti -3.01 0.24 -4.52", "Ti -1.38 2.70 -4.52", "Ti 4.00 -2.65 -2.51", "Ti -0.14 -3.50 -2.52", "Ti -2.63 -1.83 -2.51", "Ti 0.69 3.15 -2.51", "Ti 3.18 1.48 -2.52"]}, "run_times": ["the ground state of a slab in VASP, in PBEsol and then RPBE and then r²SCAN (108 atoms): 2,829 s on 16 vCPUs (Intel Xeon).", "a core hole of a slab in VASP, in PBEsol and then RPBE and then r²SCAN, 3 runs (108 atoms): 3,143 to 4,197 s each on 16 vCPUs (AMD EPYC, Intel Xeon)."]}